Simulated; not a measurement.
{"formula": "Ni2InSbO6", "space_group": "R3", "property": "relaxed structure and formation energy", "method": {"name": "r²SCAN+U (U = 2.4 eV on Ni)", "program": "dft", "known_error": "On oxides and halides with a U in our tests, it missed measured formation enthalpies by 0.03 eV per atom and volumes by 1% on average. Its competing phases and elements may have used any of our builds. Put on one zero, their energies agreed within 0.13 meV per atom in nine of ten, but about one magnetic run in fifty ended in another state."}, "notes": ["A learned potential took the relaxation's first steps, and DFT finished it. No distortion of lower symmetry was looked for, except any that an order of spins or orbitals brings, so the crystal may be unstable against one.", "The values with spin–orbit coupling rest on a further run, with no atom moved and the spins started along c. All the others leave it out.", "The hull is built from a list of measured and predicted phases of these elements, in the same method. Most of those were relaxed by a learned potential and then loosely by DFT, which in a few left the potential's cell as it was.", "The energies of the metals with a U, and of O₂, F₂ and Cl₂, each have a shift that is fitted to measured formation enthalpies.", "A label such as Ni1 counts that element's sites, in the structure's order.", "Our list of phases has no other structure of this formula, so none was compared.", "In our tests on oxides of divalent Mn or Ni, the gap in r²SCAN with a U was mostly too narrow, by up to 1.8 eV.", "r²SCAN+U can choose the wrong magnetic order, or give one to a crystal that really has none."], "values": {"formation_energy_eV_per_atom": -1.584, "energy_above_hull_meV_per_atom": 3, "band_gap_eV": 2.02, "gap_is_direct": false, "least_direct_gap_eV": 2.08, "density_g_per_cm3": 6.73, "volume_Å3_per_atom": 11.1, "magnetic_order": "ferrimagnetic", "kind_of_order_is_decided_in_this_method": true, "net_moment_μB_per_formula_unit": 0.0, "formation_energy_with_spin_orbit_eV_per_atom": -1.579, "band_gap_with_spin_orbit_eV": 2.02, "dimensions_of_bonding": 3, "is_polar": true, "nearest_neighbours_Å": {"Sb–O": 1.98, "Ni–O": 2.03, "In–O": 2.1}, "neighbours": {"Ni1": "6 O (3 at 2.03 and 3 at 2.12 Å) [NiO₆ octahedron, angles 82 to 101°]", "Ni2": "6 O (3 at 2.06 and 3 at 2.14 Å) [NiO₆ octahedron, angles 76 to 102°]", "In": "6 O (3 at 2.10 and 3 at 2.26 Å) [InO₆ octahedron, angles 78 to 104°]", "Sb": "6 O (3 at 1.98 and 3 at 2.03 Å) [SbO₆ octahedron, angles 81 to 100°]", "O1": "1 Sb at 2.03 Å, 2 Ni at 2.03 and 2.14 Å and 1 In at 2.10 Å", "O2": "1 Sb at 1.98 Å, 2 Ni at 2.06 and 2.12 Å and 1 In at 2.26 Å"}, "shortest_distances_of_other_pairs_Å": {"Ni–Sb": 2.85, "Ni–In": 2.9, "In–Sb": 3.74, "Ni–Ni": 3.78}, "lowest_mixture_of_other_formulas": [{"formula": "InSbO4", "space_group": "P2_1/c", "share_of_atoms": 0.6, "formation_energy_eV_per_atom": -1.822, "structure_is_from": "Alexandria"}, {"formula": "NiO", "space_group": "Fm-3m", "share_of_atoms": 0.4, "formation_energy_eV_per_atom": -1.234, "structure_is_from": "the Materials Project"}], "energy_above_that_mixture_meV_per_atom": 3}, "structure": {"cell": {"a": 5.228, "c": 14.066}, "sites": [["Ni", "3a", 0, 0, 0], ["Ni", "3a", 0, 0, 0.4946], ["In", "3a", 0, 0, 0.2064], ["Sb", "3a", 0, 0, 0.6972], ["O", "9b", 0.0137, 0.7162, 0.6015], ["O", "9b", 0.0254, 0.3469, 0.7625]], "relaxed_in": "r²SCAN+U (U = 2.4 eV on Ni)", "before_relaxation": {"source": "a calculated one from the Materials Project", "space_group": "R3", "cell": {"a": 5.286, "c": 14.24}, "sites": [["Ni", "3a", 0, 0, 0], ["Ni", "3a", 0, 0, 0.4948], ["In", "3a", 0, 0, 0.2073], ["Sb", "3a", 0, 0, 0.6976], ["O", "9b", 0.015, 0.7172, 0.6016], ["O", "9b", 0.0254, 0.3482, 0.7627]]}}, "measured": ["The measured magnetic order is antiferromagnetic, helical, k = (0, 0.029, 0), at 1.7 K, by neutron diffraction, on a powder (Ivanov et al., arXiv:1304.0474, 2013).", "The measured ordered moment of its Ni atoms is 1.89 μB, at 1.7 K, by neutron diffraction, on a powder (Ivanov et al., arXiv:1304.0474, 2013).", "The measured Néel temperature is 76 K, by magnetometry, on a polycrystal (Ivanov et al., arXiv:1304.0474, 2013).", "The measured Weiss temperature is −184 K, from the magnetic susceptibility, on a powder (Ivanov et al., arXiv:1304.0474, 2013).", "The measured highest Raman-active phonon that isn't an LO mode is 702 cm⁻¹, at room temperature, by Raman spectroscopy, on a single crystal (Prosnikov et al., arXiv:1906.12327, 2019).", "A real order can be non-collinear, or repeat over a longer distance than any of the few arrangements that are calculated.", "An ordered moment that is measured by neutrons includes the orbital part, and in an antiferromagnet is lowered by zero-point fluctuations of the spins, while a calculated one is the spin within a sphere."], "notes_on_the_results": {"notes": ["Through its 6 O, Ni1 shares a face with 1 In, edges with 3 Sb, and corners with 6 Ni (Ni–O–Ni 129 to 136°) and 3 In. Through its 6 O, Ni2 shares a face with 1 Sb, edges with 3 In, and corners with 6 Ni (Ni–O–Ni 129 to 136°) and 3 Sb. Through its 6 O, In shares a face with 1 Ni, edges with 3 Ni, and corners with 3 Ni and 6 Sb. Through its 6 O, Sb shares a face with 1 Ni, edges with 3 Ni, and corners with 3 Ni and 6 In.", "The formation energy is relative to Ni's fitted energy, tetragonal In, rhombohedral Sb and O₂'s fitted energy.", "The relaxed crystal is itself among the listed phases, one from the Materials Project, and the Materials Project or the COD lists a sample in its space group.", "Its opposed Ni moments are equal, as in an antiferromagnet, and it counts as ferrimagnetic only because no symmetry relates their sites.", "Occupations of the d shells' natural orbitals, out of 1 for each spin, with U = 2.4 eV on Ni: Ni1, majority 1.00 × 3, 0.99 × 2 and minority 1.00 × 2, 0.99, 0.15 × 2; Ni2, majority 1.00 × 3, 0.99 × 2 and minority 1.00 × 3, 0.14 × 2.", "The band gap runs from the top of the valence bands at a point near k = (0.45, −0.11, 0.43) in the spin of the positive moments to the bottom of the conduction bands at Γ in the other. The least direct gap within one spin lies at Γ. Here k is in the reciprocal axes of the conventional cell."]}, "run_times": {"relaxation_and_ground_state": ["r²SCAN+U single point, 10 runs: from 6 s (10 atoms, 98 k-points, light settings) to 25 s (10 atoms, 7×7×7 k-mesh, spin-polarised) on 4 vCPUs (AMD EPYC), summing to 2.0 min.", "r²SCAN+U single point, 4 runs (20 atoms, spin-polarised, light settings): from 9 s (64 k-points) to 13 s (54 k-points) on 16 vCPUs, summing to 43 s.", "r²SCAN+U relaxation, 2 runs (10 atoms, 98 k-points, spin-polarised, 5 steps): 8 to 9 s each on 16 vCPUs (AMD EPYC).", "r²SCAN+U single point with band energies, 3 runs (10 atoms, 7×7×7 k-mesh, spin-polarised): from 8 s (bands at 25 k-points) to 14 s (bands at 92 k-points) on 16 vCPUs (AMD EPYC), summing to 34 s.", "r²SCAN+U single point with band energies (10 atoms, 4×4×4 k-mesh, bands at 13 k-points, spin-polarised): 18 s on 4 vCPUs (Intel Xeon Platinum 8488C).", "r²SCAN+U+SOC single point with band energies (10 atoms, 4×4×4 k-mesh, bands at 13 k-points): 91 s on 4 vCPUs (AMD EPYC).", "Together these used 40 vCPU-minutes."]}}